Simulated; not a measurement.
{"series": "The ions of YCl₃₋ₙ(OMe)ₙ, in the gas", "what_changes": "the number of Cl ligands that OMe replaces, n", "about": "These values are gathered from the members' own records, and the series may have further members that aren't given here. A pair of members is compared in the methods that have both. The methods disagree on it if two put it in opposite orders, each by more than any stated margin, and it's otherwise too close to tell if one is within that margin. Signs are counted likewise. A percentage is null where the mean size is within the margin. Agreement between methods doesn't show that they're right.", "quantities": [{"quantity": "the vertical ionisation energy, in eV", "methods_and_checks": ["Single points in PySCF, in a triple-zeta basis with diffuse functions (quadruple zeta for CCSD(T)), on ωB97X-D3(BJ) structures, with a shared spin–orbit shift and, unless the value is vertical, zero-point energy. A member may never have been made. The check that follows covers only the members that are marked as within it. On 24 measured vertical ionisation energies of transition metals' compounds (d⁰ and d¹⁰ halides and oxides, metallocenes and two carbonyls), ωB97M-V is off by a mean of 0.22 eV (2.3%), which passes the limit of 5% that was set beforehand, as do its trends."], "members": [{"member": "YCl3", "ωB97M-V": 11.57, "PBE0-D3(BJ)": 10.98, "r²SCAN-D4": 10.68, "B2GP-PLYP-D3(BJ)": 11.35, "CCSD(T)": 11.66}, {"member": "YCl2(OMe)", "ωB97M-V": 10.57, "PBE0-D3(BJ)": 10.13, "r²SCAN-D4": 9.78, "B2GP-PLYP-D3(BJ)": 10.68, "CCSD(T)": 10.74}, {"member": "Y(OMe)3", "ωB97M-V": 9.42, "PBE0-D3(BJ)": 8.72, "r²SCAN-D4": 8.25, "B2GP-PLYP-D3(BJ)": 9.09, "CCSD(T)": 9.5}], "agreement": {"margin": 0.05, "all methods": {"on_each_member's_sign": {"agree": 3, "disagree": 0}, "on_each_pair's_order": {"agree": 3, "disagree": 0}}, "PBE0-D3(BJ) against ωB97M-V": {"on_each_member's_sign": {"agree": 3, "disagree": 0}, "on_each_pair's_order": {"agree": 3, "disagree": 0}, "mean_difference": -0.577, "mean_absolute_difference_as_percent_of_the_mean_size": 5.5, "mean_absolute_difference_in_changes_between_members_as_percent_of_their_mean_size": 12.1}, "r²SCAN-D4 against ωB97M-V": {"on_each_member's_sign": {"agree": 3, "disagree": 0}, "on_each_pair's_order": {"agree": 3, "disagree": 0}, "mean_difference": -0.95, "mean_absolute_difference_as_percent_of_the_mean_size": 9.0, "mean_absolute_difference_in_changes_between_members_as_percent_of_their_mean_size": 17.7}, "B2GP-PLYP-D3(BJ) against ωB97M-V": {"on_each_member's_sign": {"agree": 3, "disagree": 0}, "on_each_pair's_order": {"agree": 3, "disagree": 0}, "mean_difference": -0.147, "mean_absolute_difference_as_percent_of_the_mean_size": 2.1, "mean_absolute_difference_in_changes_between_members_as_percent_of_their_mean_size": 20.5}, "CCSD(T) against ωB97M-V": {"on_each_member's_sign": {"agree": 3, "disagree": 0}, "on_each_pair's_order": {"agree": 3, "disagree": 0}, "mean_difference": 0.113, "mean_absolute_difference_as_percent_of_the_mean_size": 1.1, "mean_absolute_difference_in_changes_between_members_as_percent_of_their_mean_size": 4.2}}}, {"quantity": "the adiabatic ionisation energy, in eV", "methods_and_checks": ["Single points in PySCF, in a triple-zeta basis with diffuse functions (quadruple zeta for CCSD(T)), on ωB97X-D3(BJ) structures, with a shared spin–orbit shift and, unless the value is vertical, zero-point energy. A member may never have been made. Each ion has the lowest form that any start reached. Other isomers weren't searched for, and may lie lower. The check that follows covers only the members that are marked as within it. On 23 measured adiabatic ionisation energies of transition metals' compounds (small oxides, carbonyls, Cp compounds and three monofluorides), ωB97M-V is off by a mean of 0.22 eV (2.9%), which passes the limit of 5% that was set beforehand, as do its trends."], "members": [{"member": "YCl3", "ωB97M-V": 10.6, "PBE0-D3(BJ)": 10.4, "r²SCAN-D4": 10.32, "B2GP-PLYP-D3(BJ)": 10.6, "CCSD(T)": 10.72}, {"member": "YCl2(OMe)", "ωB97M-V": 9.76, "PBE0-D3(BJ)": 9.58, "r²SCAN-D4": 9.46, "B2GP-PLYP-D3(BJ)": 9.87, "CCSD(T)": 9.94}, {"member": "Y(OMe)3", "note": "In r²SCAN-D4 the adiabatic ionisation energy is above the vertical one, by up to 0.13 eV in electronic energy, which a method's own lowest structures and states couldn't give. These are single points on ωB97X-D3(BJ)'s, so at least one of the two values is poor there.", "ωB97M-V": 8.71, "PBE0-D3(BJ)": 8.52, "r²SCAN-D4": 8.32, "B2GP-PLYP-D3(BJ)": 8.77, "CCSD(T)": 8.86}], "agreement": {"margin": 0.05, "all methods": {"on_each_member's_sign": {"agree": 3, "disagree": 0}, "on_each_pair's_order": {"agree": 3, "disagree": 0}}, "PBE0-D3(BJ) against ωB97M-V": {"on_each_member's_sign": {"agree": 3, "disagree": 0}, "on_each_pair's_order": {"agree": 3, "disagree": 0}, "mean_difference": -0.19, "mean_absolute_difference_as_percent_of_the_mean_size": 2.0, "mean_absolute_difference_in_changes_between_members_as_percent_of_their_mean_size": 1.1}, "r²SCAN-D4 against ωB97M-V": {"on_each_member's_sign": {"agree": 3, "disagree": 0}, "on_each_pair's_order": {"agree": 3, "disagree": 0}, "mean_difference": -0.323, "mean_absolute_difference_as_percent_of_the_mean_size": 3.3, "mean_absolute_difference_in_changes_between_members_as_percent_of_their_mean_size": 5.8}, "B2GP-PLYP-D3(BJ) against ωB97M-V": {"on_each_member's_sign": {"agree": 3, "disagree": 0}, "on_each_pair's_order": {"agree": 3, "disagree": 0}, "mean_difference": 0.0567, "mean_absolute_difference_as_percent_of_the_mean_size": 0.6, "mean_absolute_difference_in_changes_between_members_as_percent_of_their_mean_size": 5.8}, "CCSD(T) against ωB97M-V": {"on_each_member's_sign": {"agree": 3, "disagree": 0}, "on_each_pair's_order": {"agree": 3, "disagree": 0}, "mean_difference": 0.15, "mean_absolute_difference_as_percent_of_the_mean_size": 1.5, "mean_absolute_difference_in_changes_between_members_as_percent_of_their_mean_size": 3.2}}}, {"quantity": "the adiabatic electron affinity, in eV", "methods_and_checks": ["Single points in PySCF, in a triple-zeta basis with diffuse functions (quadruple zeta for CCSD(T)), on ωB97X-D3(BJ) structures, with a shared spin–orbit shift and, unless the value is vertical, zero-point energy. A member may never have been made. Each ion has the lowest form that any start reached. Other isomers weren't searched for, and may lie lower. The check that follows covers only the members that are marked as within it. On 36 measured adiabatic electron affinities of transition metals' compounds (mostly oxides and carbonyls, with only two halides), ωB97M-V is off by a mean of 0.20 eV (9.8%), which passes the limit of 12% that was set beforehand, as do its trends."], "members": [{"member": "YCl3", "ωB97M-V": 1.45, "PBE0-D3(BJ)": 1.54, "r²SCAN-D4": 1.59, "B2GP-PLYP-D3(BJ)": 1.52, "CCSD(T)": 1.55}, {"member": "YCl2(OMe)", "ωB97M-V": 0.99, "PBE0-D3(BJ)": 1.12, "r²SCAN-D4": 1.15, "B2GP-PLYP-D3(BJ)": 1.08, "CCSD(T)": 1.12}, {"member": "Y(OMe)3", "ωB97M-V": 0.32, "PBE0-D3(BJ)": 0.51, "r²SCAN-D4": 0.54, "B2GP-PLYP-D3(BJ)": 0.42, "CCSD(T)": 0.47}], "agreement": {"margin": 0.05, "all methods": {"on_each_member's_sign": {"agree": 3, "disagree": 0}, "on_each_pair's_order": {"agree": 3, "disagree": 0}}, "PBE0-D3(BJ) against ωB97M-V": {"on_each_member's_sign": {"agree": 3, "disagree": 0}, "on_each_pair's_order": {"agree": 3, "disagree": 0}, "mean_difference": 0.137, "mean_absolute_difference_as_percent_of_the_mean_size": 14.9, "mean_absolute_difference_in_changes_between_members_as_percent_of_their_mean_size": 8.8}, "r²SCAN-D4 against ωB97M-V": {"on_each_member's_sign": {"agree": 3, "disagree": 0}, "on_each_pair's_order": {"agree": 3, "disagree": 0}, "mean_difference": 0.173, "mean_absolute_difference_as_percent_of_the_mean_size": 18.8, "mean_absolute_difference_in_changes_between_members_as_percent_of_their_mean_size": 7.1}, "B2GP-PLYP-D3(BJ) against ωB97M-V": {"on_each_member's_sign": {"agree": 3, "disagree": 0}, "on_each_pair's_order": {"agree": 3, "disagree": 0}, "mean_difference": 0.0867, "mean_absolute_difference_as_percent_of_the_mean_size": 9.4, "mean_absolute_difference_in_changes_between_members_as_percent_of_their_mean_size": 2.7}, "CCSD(T) against ωB97M-V": {"on_each_member's_sign": {"agree": 3, "disagree": 0}, "on_each_pair's_order": {"agree": 3, "disagree": 0}, "mean_difference": 0.127, "mean_absolute_difference_as_percent_of_the_mean_size": 13.8, "mean_absolute_difference_in_changes_between_members_as_percent_of_their_mean_size": 4.4}}}, {"quantity": "the peak of the total cross section for ionisation by electrons, in Å²", "methods_and_checks": ["The binary-encounter-Bethe (BEB) model, on PySCF's Hartree–Fock orbitals with its threshold moved to DFT's ionisation energy, or on G₀W₀'s levels from ωB97X-D3(BJ). Both have core potentials beyond Ne. On 1 measured peak cross section of a transition metal's compound, BEB on Hartree–Fock's levels is off by 0.30 Å² (2.0%), but that is too few to judge."], "members": [{"member": "YCl3", "BEB on Hartree–Fock's levels": 13.1, "BEB on G₀W₀'s levels": 14.6}, {"member": "YCl2(OMe)", "BEB on Hartree–Fock's levels": 14.5, "BEB on G₀W₀'s levels": 16.2}, {"member": "Y(OMe)3", "BEB on Hartree–Fock's levels": 17.7, "BEB on G₀W₀'s levels": 20.0}], "agreement": {"BEB on G₀W₀'s levels against BEB on Hartree–Fock's levels": {"on_each_member's_sign": {"agree": 3, "disagree": 0}, "on_each_pair's_order": {"agree": 3, "disagree": 0}, "mean_difference": 1.83, "mean_absolute_difference_as_percent_of_the_mean_size": 12.1, "mean_absolute_difference_in_changes_between_members_as_percent_of_their_mean_size": 17.4}}}, {"quantity": "the mean static electronic polarisability, in Å³", "methods_and_checks": ["ωB97M-V without its VV10 term, in PySCF, with all electrons in x2c-TZVPPall and diffuse functions. The polarisability is the electronic part alone, from the dipole in small static fields. The check that follows covers only the members that are marked as within it. On 16 measured polarisabilities (of hydrides, halides, three metallocenes and OsO4), ωB97M-V is off by a mean of 0.31 Å³ (3.6%), which passes the limit of 6% that was set beforehand, as do its trends."], "members": [{"member": "YCl3", "ωB97M-V": 11.7}, {"member": "YCl2(OMe)", "ωB97M-V": 12.3}, {"member": "Y(OMe)3", "ωB97M-V": 13.6}]}]}